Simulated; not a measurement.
{"series": "The resistivity of B paired with a vacancy or a displaced atom in conductors for wiring", "what_changes": "the conductor, and the pair", "about": "These values are gathered from the members' own records, and the series may have further members that aren't given here. A pair of members is compared in the methods that have both. The methods disagree on it if two put it in opposite orders, each by more than any stated margin, and it's otherwise too close to tell if one is within that margin. Signs are counted likewise. A percentage is null where the mean size is within the margin. Agreement between methods doesn't show that they're right.", "quantities": [{"quantity": "the added resistivity in the dilute limit, in µΩ·cm per at.%, as a mean over directions", "methods_and_checks": ["The cold residual resistivity of a lone relaxed defect, by plane-wave PAW DFT, with no spin–orbit coupling. This method passed its lab check on elemental metals. The main method differed from the measured residual resistivities of 67 solutes and vacancies, in 12 elemental metals, by 30% on average, where our limit for passing is 35%. The 6 vacancies were off by a factor of 1.6 on average (5 too high), and the 12 solutes in cobalt by a factor of 1.6 on average (11 too low). The worst was a magnetic solute, too low by a factor of 4.9 in r²SCAN, but within a quarter in three other functionals. The main method differed from 6 less certain values, among them Ru's only two, by a factor of 2.3 on average. We found no measurement for Rh, Ir or a compound."], "members": [{"member": "RuAl: B on one of Al's sites, near Al on the Ru site", "r²SCAN": 10.5, "PBEsol": 10.4, "RPBE": 10.5, "LAK": 10.9}, {"member": "TiSi2: B in a hole 2.8 Å from a vacancy on the Ti site", "note": "Another form lies within 0.04 eV, and may be the real one.", "r²SCAN": 35.2, "PBEsol": 35.9, "RPBE": 35.2, "LAK": 34.3}, {"member": "Co2Si: B on one of Si's sites, near Si on the Co site 4c (number 1)"}, {"member": "Co2Si: B on one of Si's sites, near Si on the Co site 4c (number 2)"}, {"member": "NbSi2: B in a hole 2.7 Å from a vacancy on the Nb site", "r²SCAN": 80.6, "PBEsol": 78.6, "RPBE": 78.7, "LAK": 80.8}, {"member": "TaSi2: B in a hole 2.7 Å from a vacancy on the Ta site", "r²SCAN": 75.9, "PBEsol": 74.6, "RPBE": 74.5, "LAK": 74.3}]}]}